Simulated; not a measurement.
{"series": "Ions by the loss of Cl from CFₙCl2, in the gas", "what_changes": "the number of F ligands, n", "about": "These values are gathered from the members' own records, and the series may have further members that aren't given here. A pair of members is compared in the methods that have both. The methods disagree on it if two put it in opposite orders, each by more than any stated margin, and it's otherwise too close to tell if one is within that margin. Signs are counted likewise. A percentage is null where the mean size is within the margin. Agreement between methods doesn't show that they're right.", "quantities": [{"quantity": "the threshold at 0 K of dissociative attachment, with the electron on what is lost, in eV", "methods_and_checks": ["A threshold is the least energy that an electron has to bring for the parts at rest, with no barrier or resonance calculated, and a negative one means that the step gives out energy. Single points in PySCF, in a triple-zeta basis with diffuse functions (quadruple zeta for CCSD(T)), on ωB97X-D3(BJ) structures, with a shared spin–orbit shift and, unless the value is vertical, zero-point energy. A member may never have been made. Each ion has the lowest form that any start reached. Other isomers weren't searched for, and may lie lower. Thresholds of attachment aren't checked against measurements."], "members": [{"member": "e⁻ + CCl2 → CCl + Cl⁻", "ωB97M-V": -0.23, "PBE0-D3(BJ)": -0.16, "r²SCAN-D4": -0.22, "B2GP-PLYP-D3(BJ)": -0.3, "CCSD(T)": -0.26}, {"member": "e⁻ + CFCl2 → CFCl + Cl⁻", "ωB97M-V": -1.1, "PBE0-D3(BJ)": -0.71, "r²SCAN-D4": -0.75, "B2GP-PLYP-D3(BJ)": -0.95, "CCSD(T)": -1.1}, {"member": "e⁻ + CF2Cl2 → CF2Cl + Cl⁻", "ωB97M-V": -0.07, "PBE0-D3(BJ)": -0.16, "r²SCAN-D4": -0.25, "B2GP-PLYP-D3(BJ)": -0.18, "CCSD(T)": -0.08}], "agreement": {"margin": 0.05, "all methods": {"on_each_member's_sign": {"agree": 3, "disagree": 0}, "on_each_pair's_order": {"agree": 2, "disagree": 0, "too_close_to_tell": 1}}, "PBE0-D3(BJ) against ωB97M-V": {"on_each_member's_sign": {"agree": 3, "disagree": 0}, "on_each_pair's_order": {"agree": 2, "disagree": 0, "too_close_to_tell": 1}, "mean_difference": 0.123, "mean_absolute_difference_as_percent_of_the_mean_size": 39.3, "mean_absolute_difference_in_changes_between_members_as_percent_of_their_mean_size": 46.6}, "r²SCAN-D4 against ωB97M-V": {"on_each_member's_sign": {"agree": 3, "disagree": 0}, "on_each_pair's_order": {"agree": 2, "disagree": 0, "too_close_to_tell": 1}, "mean_difference": 0.06, "mean_absolute_difference_as_percent_of_the_mean_size": 38.6, "mean_absolute_difference_in_changes_between_members_as_percent_of_their_mean_size": 51.5}, "B2GP-PLYP-D3(BJ) against ωB97M-V": {"on_each_member's_sign": {"agree": 3, "disagree": 0}, "on_each_pair's_order": {"agree": 3, "disagree": 0}, "mean_difference": -0.01, "mean_absolute_difference_as_percent_of_the_mean_size": 23.6, "mean_absolute_difference_in_changes_between_members_as_percent_of_their_mean_size": 25.2}, "CCSD(T) against ωB97M-V": {"on_each_member's_sign": {"agree": 3, "disagree": 0}, "on_each_pair's_order": {"agree": 3, "disagree": 0}, "mean_difference": -0.0133, "mean_absolute_difference_as_percent_of_the_mean_size": 2.9, "mean_absolute_difference_in_changes_between_members_as_percent_of_their_mean_size": 2.9}}}, {"quantity": "the threshold at 0 K of dissociative ionisation, in eV", "methods_and_checks": ["A threshold is the least energy that an electron has to bring for the parts at rest, with no barrier or resonance calculated, and a negative one means that the step gives out energy. Single points in PySCF, in a triple-zeta basis with diffuse functions (quadruple zeta for CCSD(T)), on ωB97X-D3(BJ) structures, with a shared spin–orbit shift and, unless the value is vertical, zero-point energy. A member may never have been made. Each ion has the lowest form that any start reached. Other isomers weren't searched for, and may lie lower. The check that follows covers only the members that are marked as within it. On 16 measured thresholds of dissociative ionisation (of halomethanes, three hydrides and three carbonyls), ωB97M-V is off by a mean of 0.25 eV (2.1%), which passes the limit of 3% that was set beforehand, as do its trends."], "members": [{"member": "e⁻ + CCl2 → CCl⁺ + Cl + 2 e⁻", "note": "It's within the check.", "ωB97M-V": 12.14, "PBE0-D3(BJ)": 12.43, "r²SCAN-D4": 12.45, "B2GP-PLYP-D3(BJ)": 12.1, "CCSD(T)": 12.05}, {"member": "e⁻ + CFCl2 → CFCl⁺ + Cl + 2 e⁻", "ωB97M-V": 12.6, "PBE0-D3(BJ)": 12.71, "r²SCAN-D4": 12.65, "B2GP-PLYP-D3(BJ)": 12.53, "CCSD(T)": 12.59}, {"member": "e⁻ + CF2Cl2 → CF2Cl⁺ + Cl + 2 e⁻", "note": "It's within the check.", "ωB97M-V": 11.89, "PBE0-D3(BJ)": 11.91, "r²SCAN-D4": 11.88, "B2GP-PLYP-D3(BJ)": 11.83, "CCSD(T)": 11.95}], "agreement": {"margin": 0.05, "all methods": {"on_each_member's_sign": {"agree": 3, "disagree": 0}, "on_each_pair's_order": {"agree": 3, "disagree": 0}}, "PBE0-D3(BJ) against ωB97M-V": {"on_each_member's_sign": {"agree": 3, "disagree": 0}, "on_each_pair's_order": {"agree": 3, "disagree": 0}, "mean_difference": 0.14, "mean_absolute_difference_as_percent_of_the_mean_size": 1.1, "mean_absolute_difference_in_changes_between_members_as_percent_of_their_mean_size": 38.0}, "r²SCAN-D4 against ωB97M-V": {"on_each_member's_sign": {"agree": 3, "disagree": 0}, "on_each_pair's_order": {"agree": 3, "disagree": 0}, "mean_difference": 0.117, "mean_absolute_difference_as_percent_of_the_mean_size": 1.0, "mean_absolute_difference_in_changes_between_members_as_percent_of_their_mean_size": 45.1}, "B2GP-PLYP-D3(BJ) against ωB97M-V": {"on_each_member's_sign": {"agree": 3, "disagree": 0}, "on_each_pair's_order": {"agree": 3, "disagree": 0}, "mean_difference": -0.0567, "mean_absolute_difference_as_percent_of_the_mean_size": 0.5, "mean_absolute_difference_in_changes_between_members_as_percent_of_their_mean_size": 4.2}, "CCSD(T) against ωB97M-V": {"on_each_member's_sign": {"agree": 3, "disagree": 0}, "on_each_pair's_order": {"agree": 3, "disagree": 0}, "mean_difference": -0.0133, "mean_absolute_difference_as_percent_of_the_mean_size": 0.4, "mean_absolute_difference_in_changes_between_members_as_percent_of_their_mean_size": 21.1}}}, {"quantity": "the threshold at 0 K of dissociative attachment, with the electron on what remains, in eV", "methods_and_checks": ["A threshold is the least energy that an electron has to bring for the parts at rest, with no barrier or resonance calculated, and a negative one means that the step gives out energy. Single points in PySCF, in a triple-zeta basis with diffuse functions (quadruple zeta for CCSD(T)), on ωB97X-D3(BJ) structures, with a shared spin–orbit shift and, unless the value is vertical, zero-point energy. A member may never have been made. Each ion has the lowest form that any start reached. Other isomers weren't searched for, and may lie lower. Thresholds of attachment aren't checked against measurements."], "members": [{"member": "e⁻ + CCl2 → CCl⁻ + Cl", "ωB97M-V": 2.19, "PBE0-D3(BJ)": 2.08, "r²SCAN-D4": 1.99, "B2GP-PLYP-D3(BJ)": 2.03, "CCSD(T)": 2.1}, {"member": "e⁻ + CFCl2 → CFCl⁻ + Cl", "ωB97M-V": 1.49, "PBE0-D3(BJ)": 1.66, "r²SCAN-D4": 1.57, "B2GP-PLYP-D3(BJ)": 1.46, "CCSD(T)": 1.43}, {"member": "e⁻ + CF2Cl2 → CF2Cl⁻ + Cl", "ωB97M-V": 1.43, "PBE0-D3(BJ)": 1.57, "r²SCAN-D4": 1.44, "B2GP-PLYP-D3(BJ)": 1.38, "CCSD(T)": 1.4}], "agreement": {"margin": 0.05, "all methods": {"on_each_member's_sign": {"agree": 3, "disagree": 0}, "on_each_pair's_order": {"agree": 2, "disagree": 0, "too_close_to_tell": 1}}, "PBE0-D3(BJ) against ωB97M-V": {"on_each_member's_sign": {"agree": 3, "disagree": 0}, "on_each_pair's_order": {"agree": 3, "disagree": 0}, "mean_difference": 0.0667, "mean_absolute_difference_as_percent_of_the_mean_size": 8.2, "mean_absolute_difference_in_changes_between_members_as_percent_of_their_mean_size": 36.8}, "r²SCAN-D4 against ωB97M-V": {"on_each_member's_sign": {"agree": 3, "disagree": 0}, "on_each_pair's_order": {"agree": 3, "disagree": 0}, "mean_difference": -0.0367, "mean_absolute_difference_as_percent_of_the_mean_size": 5.7, "mean_absolute_difference_in_changes_between_members_as_percent_of_their_mean_size": 36.8}, "B2GP-PLYP-D3(BJ) against ωB97M-V": {"on_each_member's_sign": {"agree": 3, "disagree": 0}, "on_each_pair's_order": {"agree": 3, "disagree": 0}, "mean_difference": -0.08, "mean_absolute_difference_as_percent_of_the_mean_size": 4.7, "mean_absolute_difference_in_changes_between_members_as_percent_of_their_mean_size": 17.1}, "CCSD(T) against ωB97M-V": {"on_each_member's_sign": {"agree": 3, "disagree": 0}, "on_each_pair's_order": {"agree": 2, "disagree": 0, "too_close_to_tell": 1}, "mean_difference": -0.06, "mean_absolute_difference_as_percent_of_the_mean_size": 3.5, "mean_absolute_difference_in_changes_between_members_as_percent_of_their_mean_size": 7.9}}}]}